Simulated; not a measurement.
{"formula": "Ni3Rh3Ga2", "space_group": "Pmmm", "property": "electric field gradients and quadrupole couplings", "method": {"name": "r²SCAN", "program": "our DFT code", "known_error": "In our tests on 74 crystals, none a known magnet or with a U, 83 quadrupole couplings lay typically 10% from the measured ones, but small ones can be far off, and in four salts with nearly degenerate d orbitals Fe's Mössbauer splittings were mostly 1.6 to 3 times too large."}, "notes": ["The gradients are for atoms at rest. Vzz is the tensor's principal value of largest size. A coupling is the size of eQVzz/h, for the isotope's tabulated quadrupole moment Q (Stone, IAEA, INDC(NDS)-0833, 2021). A site's number counts its element's sites in the structure's order.", "The gradients are those of the magnetic state, whose order, uneven filling of the orbitals or slight distortion can give a site a gradient or an asymmetry that the structure's symmetry forbids. Where it makes a site's atoms differ, the largest is given. An NQR line leaves out the hyperfine field of that order, which would split it.", "The remaining notes are on the crystal's structure and ground state.", "r²SCAN can give a metal moments that are too large, or that the real one lacks, and can choose the wrong order."], "caution": "Some of these results are doubtful; see the notes after them.", "structure": {"cell": {"a": 4.106, "b": 4.153, "c": 5.896}, "sites": [["Ni", "1a", 0, 0, 0], ["Ni", "2s", 0.5, 0, 0.2413], ["Rh", "1c", 0, 0, 0.5], ["Rh", "1f", 0.5, 0.5, 0], ["Rh", "1h", 0.5, 0.5, 0.5], ["Ga", "2r", 0, 0.5, 0.2466]], "relaxed_in": "r²SCAN", "starting_structure": "a calculated one from the Alexandria database"}, "values": {"sites": {"Ni1": {"Vzz_1e21_V_per_m2": null}, "Ni2": {"Vzz_1e21_V_per_m2": -3.25, "asymmetry": 0.34, "isotope": "61Ni", "quadrupole_coupling_size_MHz": 12.7, "highest_NQR_line_MHz": 6.49}, "Rh1": {"Vzz_1e21_V_per_m2": -1.4, "asymmetry": 0.09}, "Rh2": {"Vzz_1e21_V_per_m2": -0.51, "asymmetry": 0.61}, "Rh3": {"Vzz_1e21_V_per_m2": -1.13, "asymmetry": 0.07}, "Ga": {"Vzz_1e21_V_per_m2": -2.8, "asymmetry": 0.36, "Vzz_axis": "along a", "isotope": "69Ga", "quadrupole_coupling_size_MHz": 11.6, "highest_NQR_line_MHz": 5.91}}}, "ground_state": {"method": "r²SCAN", "program": "our DFT code", "energy_above_hull_meV_per_atom": 83, "magnetic_order": "antiferromagnetic", "kind_of_order_is_decided_in_this_method": false}, "notes_on_the_results": {"notes": ["In 10²¹ V/m², Vzz comes out as +0.12 (asymmetry 0.50) at Ni1. That isn't given as a value, since it changes much with the k-points.", "By Löwdin's projections, Ga's p orbital along the axis of Vzz holds 0.85 electrons, and the two across it 0.79 each on average. These counts move charge from anions to cations, so they compare only between sites with like neighbours, and to about 0.03 electron. In our tests an imbalance of under 0.2 electron followed the gradient poorly.", "The gradient at Ni2 is less sure than the known error says. In our repeats of gradients over 0.3 × 10²¹ V/m² that passed our other checks, our DFT code's and VASP's sizes differed by over a quarter at 17 of 48 sites of Ni and 12 of 44 of Ir, against 4% of all others.", "At Ni2, Rh1, Rh2 and Rh3, a coarser mesh of k-points may change the gradient by up to a quarter, or by 0.04 × 10²¹ V/m² where it is small.", "The remaining notes are on the crystal's structure and ground state.", "The magnetic order is undecided, since the lowest states are too close to rank with confidence."]}, "run_times": {"this_property": ["Our DFT code, r²SCAN single point with electric field gradients, 2 runs (16 atoms, spin-polarised): 45 s (420 k-points) and 71 s (936 k-points) on 16 vCPUs (AMD EPYC).", "Our DFT code, r²SCAN single point (16 atoms, 420 k-points, spin-polarised): 78 s on 16 vCPUs (Intel Xeon).", "Together these used 52 vCPU-minutes."]}}